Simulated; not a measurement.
{"formula": "GaCrSe3", "space_group": "Pnma", "property": "lattice thermal conductivity", "of": {"temperature_K": 600}, "method": {"name": "the phonons' Boltzmann equation with three-phonon, four-phonon and isotope scattering but none by spins, and wave-like tunnelling between branches, on forces from r²SCAN", "program": "The DFT code, phono3py 4.13 and FourPhonon 1.3, with our own scripts for the force constants", "known_error": "In our test of r²SCAN near 300 K on 44 crystals that are bonded in three dimensions, it lay typically 13% above single crystals' measured values and 50% above polycrystals', and one in ten was off by a factor of 2. None of those was a metal or a magnet, or held hydrogen."}, "notes": ["The conductivity is a mean over directions, for the perfect lattice as it is at 0 K, whether or not that survives to this temperature.", "The force constants were fitted to the forces in 70 randomly displaced supercells, with Born charges found by perturbation theory with PBEsol+U, on the crystal as relaxed in that, with a U of 2.8 eV on Cr.", "The forces are those of the antiferromagnetic state that was calculated, at 0 K. Heat that the spins carry is left out, and so is their scattering of phonons. That scattering would lower the lattice's part, above all where the spins are disordered. In our test at 300 K, MnF₂, MnO and MnTe, and NiO and Fe₂O₃ with a U, came out at 0.7 to 1.4 times their measured conductivities, but Cr₂O₃ at 3.4 times.", "The strongest bonds set the cubic forces' share, which says little of a loosely held atom.", "The carriers' medians are weighted by the heat that each mode carries, and that of the free path needn't be the product of the other two. These medians follow whichever modes still carry the heat, so more scattering can raise them.", "The carriers' speed along a direction is only its part that way, and the figures that name no direction are of the mean.", "Branches are counted from the lowest at each wavevector.", "The phonons' mesh has 325 wavevectors, and a listed mode's share of the heat is that of all its equivalent wavevectors together. The modes nearest Γ also stand for the longer waves that the mesh misses, so their shares, and those of the lowest frequencies, depend on the mesh.", "Tunnelling between branches is in the conductivity, and is left out of the shares of the heat and of the medians.", "The grains' walls are taken to scatter every phonon. The values by axis within one grain have the bulk crystal's tunnelling.", "An element's sites are numbered in the order in which the structure lists them.", "The heat capacity and the diffusivity too are the vibrations' alone.", "Wavevectors q are in the reciprocal axes of the conventional cell.", "The remaining notes are on the crystal's structure and ground state.", "r²SCAN can choose the wrong magnetic order, or give one to a crystal that really has none."], "caution": "The crystal's structure or ground state is in some doubt; see the notes after the results.", "values": {"conductivity_W_per_m_K": 4.7, "conductivity_by_axis_W_per_m_K": {"a": 2.5, "b": 8.8, "c": 2.8}, "isotopically_pure_conductivity_W_per_m_K": 4.8, "conductivity_in_100_nm_grains_W_per_m_K": 2.9, "conductivity_by_axis_within_one_100_nm_grain_W_per_m_K": {"a": 1.3, "b": 6.1, "c": 1.4}, "frequency_below_which_heat_is_carried_in_100_nm_grains_cm-1": {"50%": 60, "90%": 103}, "percent_of_heat_by_the_lowest_three_branches_in_100_nm_grains": 38, "lattice_thermal_diffusivity_mm2_per_s": 2.8, "isochoric_heat_capacity_MJ_per_m3_K": 1.69, "heat_carriers": {"median_free_path_nm": 44, "median_speed_km_per_s": 1.9, "median_lifetime_ps": 22, "percent_of_heat_capacity_that_carries_half_the_heat": 1.4}, "heat_carriers_along_the_best_direction": {"median_speed_km_per_s": 1.7, "median_lifetime_ps": 12, "percent_of_heat_capacity_that_carries_half_the_heat": 2.0}, "heat_carriers_along_the_worst_direction": {"median_speed_km_per_s": 1.5, "median_lifetime_ps": 46, "percent_of_heat_capacity_that_carries_half_the_heat": 0.21}, "frequency_below_which_heat_is_carried_cm-1": {"50%": 39, "90%": 91}, "percent_of_heat_by_frequency_cm-1": {"0 to 20": 22, "20 to 40": 30, "40 to 60": 14, "60 to 80": 18, "80 to 100": 8, "100 to 120": 4, "over 120": 3}, "percent_of_heat_by_branch": {"1": 23, "2": 19, "3": 9, "4": 13, "5": 6, "6": 3, "7 to 60": 27}, "modes_that_carry_the_most_heat": [{"branch": 1, "at": "q = (0, 0, 1/5)", "equivalent_wavevectors": 2, "frequency_cm-1": 10, "speed_km_per_s": 1.9, "lifetime_ps": 420, "percent_of_heat": 2.8}, {"branch": 1, "at": "q = (0, 1/13, 0)", "equivalent_wavevectors": 2, "frequency_cm-1": 14, "speed_km_per_s": 2.1, "lifetime_ps": 230, "percent_of_heat": 2.5}, {"branch": 4, "at": "q = (0, 1/13, 1/5)", "equivalent_wavevectors": 4, "frequency_cm-1": 35, "speed_km_per_s": 3.7, "lifetime_ps": 47, "percent_of_heat": 2.5}, {"branch": 2, "at": "q = (1/5, 0, 0)", "equivalent_wavevectors": 2, "frequency_cm-1": 16, "speed_km_per_s": 2.3, "lifetime_ps": 160, "percent_of_heat": 2.0}, {"branch": 2, "at": "q = (0, 0, 1/5)", "equivalent_wavevectors": 2, "frequency_cm-1": 13, "speed_km_per_s": 2.2, "lifetime_ps": 210, "percent_of_heat": 1.9}, {"branch": 4, "at": "q = (1/5, 1/13, 1/5)", "equivalent_wavevectors": 8, "frequency_cm-1": 38, "speed_km_per_s": 3.0, "lifetime_ps": 30, "percent_of_heat": 1.9}, {"branch": 1, "at": "q = (1/5, 1/13, 1/5)", "equivalent_wavevectors": 8, "frequency_cm-1": 18, "speed_km_per_s": 1.9, "lifetime_ps": 76, "percent_of_heat": 1.8}, {"branch": 4, "at": "q = (1/5, 1/13, 0)", "equivalent_wavevectors": 4, "frequency_cm-1": 36, "speed_km_per_s": 3.6, "lifetime_ps": 35, "percent_of_heat": 1.8}], "heat_capacity_weighted_anharmonic_linewidth_percent_of_frequency": 1.6, "cubic_forces_at_classical_thermal_displacements_percent_of_harmonic": 24, "four_phonon_percent_of_heat_carrying_phonons_scattering": 10, "tunnelling_percent_of_conductivity": 3}, "structure": {"cell": {"a": 10.268, "b": 3.762, "c": 12.494}, "sites": [["Ga", "4c", 0.2344, 0.25, 0.2066], ["Cr", "4c", 0.4032, 0.25, 0.89], ["Se", "4c", 0.2655, 0.25, 0.3955], ["Se", "4c", 0.4091, 0.25, 0.6817], ["Se", "4c", 0.4271, 0.25, 0.0952]], "relaxed_in": "r²SCAN", "starting_structure": "a measured one from the Crystallography Open Database"}, "ground_state": {"method": "r²SCAN", "program": "dft", "energy_above_hull_meV_per_atom": 0, "magnetic_order": "antiferromagnetic"}, "notes_on_the_results": {"notes": ["The conductivity would be 12% higher without four-phonon scattering, and 4% lower in the relaxation-time approximation.", "Our own correction for the longest sound waves, which phono3py's mesh samples poorly, gives 12% of the conductivity.", "Tunnelling isn't calculated again for the mean values without four-phonon scattering, with one isotope of each element and in grains, but is held at 0.12 W/(m K).", "By the fitted force constants, the lowest optical mode at Γ is 27 cm⁻¹, with 62% of its kinetic energy on Se (30% on Se2 and 24% on Se1) and 31% on Ga; and the lowest mode of the waves that double the cell, at q = (0, 0, 1/2), is 25 cm⁻¹, moving the atoms mostly along b, with 66% of its kinetic energy on Se (23% on Se1 and 22% on Se2), 19% on Ga and 15% on Cr. Under 40 cm⁻¹ the fit can be off by tens of cm⁻¹, and can hide a weak instability.", "A separate calculation of its harmonic spectrum, by frozen waves, found no imaginary mode at its own wavevectors.", "The remaining notes are on the crystal's structure and ground state.", "Without a U, the gap in r²SCAN of a compound with moments on an open d shell can be several times too narrow."]}, "run_times": {"this_property": ["Drawing of randomly displaced supercells: 2 s on 4 vCPUs (AMD EPYC).", "r²SCAN single point, 74 runs (spin-polarised): from 50 s (60 atoms, 2×2×2 k-mesh) to 3.0 min (100 atoms, 2×2×2 k-mesh) on 16 vCPUs (AMD EPYC), summing to 1.9 h.", "PBEsol+U single point (20 atoms, 20 k-points, spin-polarised): 28 s on 4 vCPUs (AMD EPYC).", "PBEsol+U single point, 2 runs (20 atoms, spin-polarised): 22 s (96 k-points) and 22 s (84 k-points) on 16 vCPUs (AMD EPYC).", "PBEsol+U relaxation (20 atoms, 48 k-points, spin-polarised, 6 steps): 60 s on 16 vCPUs (AMD EPYC).", "PBEsol+U single point with band energies, 3 runs (20 atoms, 84 k-points, spin-polarised): from 20 s (bands at 9 k-points) to 55 s (bands at 95 k-points) on 16 vCPUs (AMD EPYC), summing to 1.7 min.", "PBEsol+U DFPT permittivity and Born charges with their ground state (20 atoms, 60 k-points, 576-point k-mesh for the field's response in a reduced basis, spin-polarised): 10 min on 32 vCPUs (AMD EPYC).", "phono3py and FourPhonon, phonon Boltzmann transport with three-phonon scattering and randomly sampled four-phonon processes, after a fit of force constants to given forces (20 atoms, 325 three-phonon q-points): 3.0 min on 16 vCPUs (Intel Xeon).", "Together these used 38 vCPU-hours."]}}